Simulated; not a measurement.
{"formula": "Ca2NiPtSn4", "space_group": "Amm2", "property": "relaxed structure and formation energy", "method": {"name": "r²SCAN", "program": "dft", "known_error": "On alloys and other crystals with few anions or none in our tests, it missed measured formation enthalpies by 0.05 eV per atom and volumes by 1.5% on average. Its competing phases and elements may have used any of our builds. Put on one zero, their energies agreed within 0.13 meV per atom in nine of ten, but about one magnetic run in fifty ended in another state."}, "notes": ["A learned potential took the relaxation's first steps, and DFT finished it. No distortion of lower symmetry was looked for, except any that an order of spins or orbitals brings, so the crystal may be unstable against one.", "The values with spin–orbit coupling rest on a further run, with no atom moved. All the others leave it out.", "The hull is built from a list of measured and predicted phases of these elements, in the same method. Most of those were relaxed by a learned potential and then loosely by DFT, which in a few left the potential's cell as it was.", "In our tests the cohesive energies of 22 transition metals missed by 0.4 eV per atom on average, and a compound carries its elements' errors in proportion.", "The states at the Fermi level are averaged over about 0.1 eV.", "A label such as Ca1 counts that element's sites, in the structure's order.", "The formation energy is relative to fcc Ca, ferromagnetic fcc Ni, fcc Pt and grey Sn.", "Our list of phases has no other structure of this formula, so none was compared.", "r²SCAN puts grey tin, the reference for Sn, about 0.1 eV per atom too far below white tin, the metal (against the real difference in Mehl et al., arXiv:2010.07168). So a metal's formation energy can be about 0.1 eV too high for each Sn atom, as our fit to measured intermetallics also finds, with a wide scatter. That changes its energy above the hull only where elemental Sn is a competing phase."], "values": {"formation_energy_eV_per_atom": -0.616, "energy_above_hull_meV_per_atom": 19, "cohesive_energy_eV_per_atom": 4.06, "band_gap_eV": 0.0, "states_at_fermi_level_per_eV_per_atom": 0.32, "unenhanced_sommerfeld_coefficient_mJ_per_K2_per_mol_of_atoms": 0.76, "density_g_per_cm3": 7.47, "volume_Å3_per_atom": 22.46, "magnetic_order": "none", "formation_energy_with_spin_orbit_eV_per_atom": -0.608, "band_gap_with_spin_orbit_eV": 0.0, "states_at_fermi_level_with_spin_orbit_per_eV_per_atom": 0.32, "dimensions_of_bonding": 3, "is_polar": true, "nearest_neighbours_Å": {"Ni–Sn": 2.68, "Pt–Sn": 2.75, "Ca–Ni": 3.03, "Ca–Pt": 3.06}, "neighbours": {"Ca1": "3 Ni (1 at 3.03 and 2 at 3.36 Å) and 10 Sn (4 at 3.18, 4 at 3.49 and 2 at 3.60 Å)", "Ca2": "3 Pt (1 at 3.06 and 2 at 3.33 Å) and 10 Sn (4 at 3.24, 2 at 3.56 and 4 at 3.60 Å)", "Ni": "6 Sn (2 at 2.68 and 4 at 2.70 Å) and 3 Ca (1 at 3.03 and 2 at 3.36 Å)", "Pt": "6 Sn (4 at 2.75 and 2 at 2.81 Å) and 3 Ca (1 at 3.06 and 2 at 3.33 Å)", "Sn1": "2 Ni at 2.70 Å, 1 Pt at 2.81 Å, 4 Sn (1 at 2.95, 2 at 3.23 and 1 at 3.36 Å) and 5 Ca (2 at 3.24, 2 at 3.49 and 1 at 3.60 Å)", "Sn2": "1 Ni at 2.68 Å, 2 Pt at 2.75 Å, 4 Sn (1 at 3.18, 2 at 3.23 and 1 at 3.36 Å) and 5 Ca (2 at 3.18, 1 at 3.56 and 2 at 3.60 Å)"}, "shortest_distances_of_other_pairs_Å": {"Ca–Ca": 4.0}, "lowest_mixture_of_other_formulas": [{"formula": "CaNiSn3", "space_group": "Cmmm", "share_of_atoms": 0.625, "formation_energy_eV_per_atom": -0.416, "structure_is_from": "Alexandria"}, {"formula": "CaPtSn", "space_group": "Pnma", "share_of_atoms": 0.375, "formation_energy_eV_per_atom": -1.0, "structure_is_from": "the Materials Project"}], "energy_above_that_mixture_meV_per_atom": 19}, "structure": {"cell": {"a": 7.455, "b": 4.301, "c": 11.209}, "sites": [["Ca", "2a", 0, 0, 0], ["Ca", "2b", 0.5, 0, 0.1295], ["Ni", "2a", 0, 0, 0.27], ["Pt", "2b", 0.5, 0, 0.8566], ["Sn", "4c", 0.1977, 0, 0.7074], ["Sn", "4c", 0.287, 0, 0.414]], "relaxed_in": "r²SCAN", "before_relaxation": {"source": "a calculated one from the Open Quantum Materials Database", "space_group": "Amm2", "cell": {"a": 7.598, "b": 4.317, "c": 11.126}, "sites": [["Ca", "2a", 0, 0, 0], ["Ca", "2b", 0.5, 0, 0.1344], ["Ni", "2a", 0, 0, 0.2779], ["Pt", "2b", 0.5, 0, 0.8564], ["Sn", "4c", 0.1964, 0, 0.7101], ["Sn", "4c", 0.2902, 0, 0.4221]]}}, "notes_on_the_results": {"notes": ["No lower state came from starting with parallel or opposed spins."]}, "run_times": {"relaxation_and_ground_state": ["The learned potential PET-OMat, first guess at the structure, which DFT may not use (8 atoms): 8 s on 4 vCPUs (AMD EPYC).", "r²SCAN single point, 5 runs (8 atoms): from 15 s (192 k-points, light settings) to 34 s (540 k-points) on 4 vCPUs (AMD EPYC), summing to 1.9 min.", "r²SCAN single point, 4 runs (16 atoms, 96 k-points, spin-polarised, light settings): 18 to 32 s each on 16 vCPUs, summing to 97 s.", "r²SCAN relaxation, 2 runs (8 atoms): 13 s (240 k-points, 5 steps) and 26 s (540 k-points, 6 steps) on 16 vCPUs (AMD EPYC).", "r²SCAN single point with band energies (8 atoms, 240 k-points, bands at 244 k-points): 21 s on 16 vCPUs (AMD EPYC).", "r²SCAN single point with density of states (8 atoms, 108 k-points, 864-point k-mesh for the density of states): 42 s on 4 vCPUs (AMD EPYC).", "r²SCAN+SOC single point with density of states (8 atoms, 108 k-points, 864-point k-mesh for the density of states): 37 s on 16 vCPUs (AMD EPYC).", "Together these used 63 vCPU-minutes."]}}